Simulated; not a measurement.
{"formula": "La6ScZn5", "space_group": "Cmmm", "property": "relaxed structure and formation energy", "method": {"name": "r²SCAN", "program": "dft", "known_error": "On alloys and other crystals with few anions or none in our tests, it missed measured formation enthalpies by 0.05 eV per atom and volumes by 1.5% on average. Its competing phases and elements may have used any of our builds. Put on one zero, their energies agreed within 0.13 meV per atom in nine of ten, but about one magnetic run in fifty ended in another state."}, "notes": ["The hull is built from a list of measured and predicted phases of these elements, in the same method. Most of those were relaxed by a learned potential and then loosely by DFT, which in a few left the potential's cell as it was.", "In our tests the cohesive energies of 22 transition metals missed by 0.4 eV per atom on average, and a compound carries its elements' errors in proportion.", "The states at the Fermi level are averaged over about 0.1 eV.", "A label such as La1 counts that element's sites, in the structure's order.", "The formation energy is relative to double hcp La, hcp Sc (ferromagnetic in r²SCAN, unlike the real metal; the moments lower that metal by about 40 meV per Sc atom) and hcp Zn.", "Our list of phases has no other structure of this formula, so none was compared."], "structure": {"cell": {"a": 5.269, "b": 16.174, "c": 7.607}, "sites": [["La", "4k", 0, 0, 0.2762], ["La", "8n", 0, 0.3269, 0.2517], ["Sc", "2b", 0.5, 0, 0], ["Zn", "2c", 0.5, 0, 0.5], ["Zn", "4i", 0, 0.1462, 0], ["Zn", "4j", 0, 0.1676, 0.5]], "relaxed_in": "r²SCAN", "before_relaxation": {"source": "a calculated one from the Alexandria database", "space_group": "Cmmm", "cell": {"a": 5.301, "b": 16.158, "c": 7.604}, "sites": [["La", "4k", 0, 0, 0.2711], ["La", "8n", 0, 0.3282, 0.252], ["Sc", "2b", 0.5, 0, 0], ["Zn", "2c", 0.5, 0, 0.5], ["Zn", "4i", 0, 0.1508, 0], ["Zn", "4j", 0, 0.1674, 0.5]]}}, "values": {"formation_energy_eV_per_atom": -0.24, "energy_above_hull_meV_per_atom": 58, "cohesive_energy_eV_per_atom": 3.15, "band_gap_eV": 0.0, "states_at_fermi_level_per_eV_per_atom": 0.88, "unenhanced_sommerfeld_coefficient_mJ_per_K2_per_mol_of_atoms": 2.07, "density_g_per_cm3": 6.17, "volume_Å3_per_atom": 27.01, "magnetic_order": "none", "dimensions_of_bonding": 3, "is_polar": false, "nearest_neighbours_Å": {"La–Zn": 3.14, "La–Sc": 3.37}, "neighbours": {"La1": "6 Zn (2 at 3.14, 2 at 3.16 and 2 at 3.20 Å), 2 Sc at 3.37 Å and 5 La (1 at 3.41 and 4 at 3.85 Å)", "La2": "7 Zn at 3.19 to 3.49 Å, 1 Sc at 3.39 Å and 6 La at 3.62 to 3.85 Å", "Sc": "8 La (4 at 3.37 and 4 at 3.39 Å) and 6 Zn (4 at 3.54 and 2 at 3.80 Å)", "Zn1": "8 La (4 at 3.14 and 4 at 3.38 Å), 4 Zn at 3.78 Å and 2 Sc at 3.80 Å", "Zn2": "8 La (2 at 3.16, 4 at 3.29 and 2 at 3.49 Å) and 2 Sc at 3.54 Å", "Zn3": "8 La (2 at 3.19, 2 at 3.20 and 4 at 3.24 Å) [cube]"}, "shortest_distances_of_other_pairs_Å": {"Zn–Zn": 3.75}, "lowest_mixture_of_other_formulas": [{"formula": "La2Zn", "space_group": "I4/mmm", "share_of_atoms": 0.5, "formation_energy_eV_per_atom": -0.242, "structure_is_by_analogy": true}, {"formula": "LaZn", "space_group": "Pm-3m", "share_of_atoms": 0.333, "formation_energy_eV_per_atom": -0.329, "structure_is_from": "the Materials Project"}, {"formula": "ScZn", "space_group": "Pm-3m", "share_of_atoms": 0.167, "formation_energy_eV_per_atom": -0.407, "structure_is_from": "the Materials Project"}], "energy_above_that_mixture_meV_per_atom": 58}, "notes_on_the_results": {"notes": ["DFT reaches this structure both by itself and after a learned potential has taken the relaxation's first steps. No distortion of lower symmetry was looked for, except any that an order of spins or orbitals brings, so the crystal may be unstable against one.", "No lower state came from starting with parallel or opposed spins."]}, "run_times": {"relaxation_and_ground_state": ["The learned potential PET-MAD, first guess at the structure, which DFT may not use (12 atoms): 14 s on 4 vCPUs (AMD EPYC).", "r²SCAN single point, 12 runs (12 atoms): from 15 s (120 k-points, light settings) to 42 s (120 k-points, spin-polarised, light settings) on 4 vCPUs (AMD EPYC), summing to 5.5 min.", "r²SCAN single point, 8 runs: from 7 s (12 atoms, 320 k-points) to 34 s (24 atoms, 96 k-points, spin-polarised, light settings) on 16 vCPUs (AMD EPYC), summing to 2.6 min.", "r²SCAN relaxation (12 atoms, 144 k-points, 6 steps): 25 s on 16 vCPUs (AMD EPYC).", "r²SCAN relaxation (12 atoms, 48 k-points, 4 steps): 20 s on 4 vCPUs (AMD EPYC).", "r²SCAN single point with band energies (12 atoms, 144 k-points, bands at 134 k-points): 22 s on 16 vCPUs (AMD EPYC).", "Together these used 78 vCPU-minutes."]}}